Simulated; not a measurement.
{"formula": "BaCaAu2Sn2", "space_group": "P-3m1", "property": "orbital make-up of the electronic states", "method": {"name": "r²SCAN, with Löwdin's projections of the states", "program": "our DFT code", "known_error": "In our tests on 61 crystals, our DFT code and VASP agreed within 0.05 eV on a centre and 1 point on a share nine times in ten, but another choice of orbitals often changes a share by 10 to 60% of itself, and typically moves a centre by 0.1 eV, or by 0.3 for an early metal's d and 0.7 for a metal's p."}, "notes": ["Our DFT code projects the states on free atoms' orbitals, made orthogonal by Löwdin's method, and our own script averages over energy, so counts and shares are approximate.", "A shell's centre is the mean energy of the middle 80% of its filled states, over all its element's atoms, and its marks are the means around their 10% and 90% points. Its count includes its share of the bonds, so a formally empty shell has one too.", "Energies are from the Fermi level, and states are counted down to −12 eV, or −17 for Ba 5p, Sn 5s and Sn 5p. A shell may have gaps between its marks, so its centre is a mean and needn't be a level. Weight in a distant band can pull a mark far out, and the centre too.", "Densities of states are of both spins, and are converged to about 5%, except beside narrow peaks and in dips. Those at the Fermi level are averaged over about 0.1 eV, so beside a steep edge they take in its tail.", "The rest of the states lies in shells that aren't named, such as most elements' outer s, or in no orbital, as between the atoms. Most metals' empty p shells aren't projected on, so their neighbours' counts and shares take in part of that weight.", "The empty d shells of Ba and Ca are projected on for the shares, and not for the counts.", "The d shells of Ba and Ca are wide enough to take in part of the neighbours' states, so their weight at the Fermi level can be too high.", "These states are calculated without spin–orbit coupling, which would split Au 5d, Ba 5p and Sn 5p."], "structure": {"cell": {"a": 4.835, "c": 8.053}, "sites": [["Ba", "1a", 0, 0, 0], ["Ca", "1b", 0, 0, 0.5], ["Au", "2d", "1/3", "2/3", 0.3151], ["Sn", "2d", "1/3", "2/3", 0.7041]], "relaxed_in": "r²SCAN", "starting_structure": "a calculated one from the Alexandria database"}, "values": {"filled_shells": {"Ba 5p": {"electrons_per_atom": 6.0, "centre_eV": -13.93, "lower_mark_eV": -14.0, "upper_mark_eV": -13.8}, "Au 5d": {"electrons_per_atom": 9.7, "centre_eV": -4.72, "lower_mark_eV": -5.4, "upper_mark_eV": -3.8}, "Sn 5s": {"electrons_per_atom": 1.7, "centre_eV": -7.38, "lower_mark_eV": -8.8, "upper_mark_eV": -2.9}, "Sn 5p": {"electrons_per_atom": 3.6, "centre_eV": -2.29, "lower_mark_eV": -5.4, "upper_mark_eV": -0.5}}, "states_at_the_fermi_level_per_eV_per_atom": 0.33, "mean_states_per_eV_per_atom_in_ranges_from_the_fermi_level": {"−1.5 to 0 eV": 0.54, "−0.3 to 0 eV": 0.36, "0 to 0.3 eV": 0.34, "0 to 1.5 eV": 0.35}, "shares_at_the_fermi_level_percent": {"Sn 5p": 48, "Ba 5d": 24, "Ca 3d": 11, "Au 5d": 8, "Sn 5s": 2, "the rest": 7}, "states_at_the_fermi_level_per_eV_per_atom_of_its_element": {"Ba 5d": 0.46, "Ca 3d": 0.22, "Au 5d": 0.081, "Sn 5s": 0.016, "Sn 5p": 0.47}}, "ground_state": {"method": "r²SCAN", "program": "our DFT code", "energy_above_hull_meV_per_atom": 8, "magnetic_order": "none"}, "notes_on_the_results": {"notes": ["Within 1.5 eV of the Fermi level the density of states, per eV and atom and averaged over about 0.1 eV, is highest (0.77) at −0.75 eV. It stays above half of that from −1.63 to −0.23 eV, which reaches beyond those 1.5 eV. Within 1.5 eV of the Fermi level it is lowest (0.24) at +0.95 eV."]}, "run_times": {"this_property": ["Our DFT code, r²SCAN single point with density of states, 2 runs (6 atoms, 405 k-points, 2,048-point k-mesh for the density of states): 14 s each on 16 vCPUs (AMD EPYC).", "Of these, the runs added for the analysis of the shells (methods run: r²SCAN) used 3.7 vCPU-minutes.", "Of these, the runs added for the analysis of the Fermi level (methods run: r²SCAN) used 3.7 vCPU-minutes.", "A calculation may also rest on runs that weren't added for it."]}}